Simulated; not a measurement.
{"material": "Y3Tl5", "space_group": "Cmcm (63)", "method": "Plane-wave PAW DFT in our DFT code, on a perfect, fully ordered crystal, which may really be disordered, or stable only at another pressure or temperature. The main method, r²SCAN, relaxed it at 0 K within its space group, and searched its primitive cell for a lower electronic or magnetic state. Its Fermi surface is in r²SCAN, PBEsol, LAK (the meta-GGA of Lebeda, Aschebrock and Kümmel), HSE06 and r²SCAN with spin–orbit coupling, all from that structure and any moments, with no further search. Spin–orbit coupling is left out unless it's named. The interpolated bands were cut into sheets at a row of energies, for a thermal mean at 295 K, and Chambers's formula was summed over the electrons' semiclassical orbits on them, without magnetic breakdown. Except in any section on phonons, the scattering isn't calculated. Every state is assumed to have either the same mean free path λ or the same relaxation time, whose size then cancels from the weak-field Hall coefficient. In r²SCAN, PBEsol, LAK, HSE06 and r²SCAN with spin–orbit coupling the sheets are the program's coarser ones, since the run with the usual ones failed. The Hall tensors for assumed scattering in r²SCAN, PBEsol, LAK, HSE06 and r²SCAN with spin–orbit coupling, at 295 K, and any bands' parts of them, come instead from further runs, in which our own code summed the weak-field limit of Chambers's formula over the sheets' triangles, with no orbits. Those sheets were cut at the usual accuracy.", "definitions": "The Hall tensor R is that of E = (R B) × J, and is negative for electrons. Its mean is a third of its trace. The Hall density is 1/|eR|, from that mean, and counts the carriers only for a single round pocket. ρλ is the resistivity times an equal path, and its mean is that of the mean conductivity. The Hall mobility is the size of the mean R over the mean resistivity, so in an anisotropic metal it mixes directions. It's left out where the anisotropy is extreme, or puts it above the mobility for every choice of axes. The ballistic conductance is per area of the named plane. x lies along a, y in the plane of a and b, and z at right angles to both.", "tests": "Our tests, as shares of a Hall tensor's largest component (or of 0.5e-10 m³/C, if that is more), for assumed scattering: in the main method, finer meshes and sheets moved about 4,000 metals' tensors at 0 K by a median 0.3%, about one in 100 by over 10%, and the worst by 56%. Our own sum over the triangles stands in for the orbits where the usual sheets failed, where ρλ differs over tenfold between directions, or where the tensors at 0 and 295 K lie very far apart. In PBEsol, VASP with BoltzTraP2 repeated 131 cells of up to 8 atoms within a median 2.5% for equal paths and 5% for equal times, though a tenth were over about 20% off, and the worst 73%. The finer settings moved the mean transverse magnetoresistance at 100 T nm by a median 0.3% of itself and up to 20%, where it's over 0.001%. HSE06's k-mesh is twice as coarse as the others', and neither it nor the phonons' meshes were tested.", "lab_check": "Our Hall coefficients missed their lab check, which was fixed beforehand for equal paths. In 15 nonmagnetic compounds at room temperature, two of them silicides and none an aluminide, the main method's differed from the measured ones by a median 59%, with one sign wrong, and 5 of 14 elements' signs were wrong too. For equal times the compounds' differed by 57%, with no sign wrong. With the phonons' own scattering they differed by 39%, with no sign wrong, in the 14 that gave a value. Most of the measurements are of films or were read off figures, and three doubtful ones were left out. Other studies of three of our worst misses, which we looked for only afterwards, differ from those used by up to tenfold and lie nearer to ours, so these figures may overstate our errors up to twofold.", "series": ["The Tl–Y system: Hall coefficients", "Crystals in Cmcm with 2+4+4 Tl and 2+4 X in the primitive cell: Hall coefficients"], "doubts": ["Some of these results are doubtful; see the notes after them."], "with_the_phonons'_scattering": "Its phonons weren't calculated, so its stability is unchecked too.", "Hall_coefficient_at_295_K_for_assumed_scattering_1e-10_m3_C": {"r²SCAN": {"equal_mean_free_paths": {"field along a": 1.29, "field along b": -5.82, "field along c": -3.59, "mean": -2.71}, "equal_relaxation_times": {"field along a": -0.548, "field along b": -7.83, "field along c": -7.33, "mean": -5.24}}, "PBEsol": {"equal_mean_free_paths": {"field along a": 2.29, "field along b": -5.22, "field along c": -2.78, "mean": -1.91}, "equal_relaxation_times": {"field along a": -0.271, "field along b": -7.91, "field along c": -6.99, "mean": -5.06}}, "LAK": {"equal_mean_free_paths": {"field along a": 1.1, "field along b": -6.57, "field along c": -3.39, "mean": -2.95}, "equal_relaxation_times": {"field along a": -0.639, "field along b": -8.38, "field along c": -7.12, "mean": -5.38}}, "HSE06": {"equal_mean_free_paths": {"field along a": 1.53, "field along b": -5.72, "field along c": -3.84, "mean": -2.68}, "equal_relaxation_times": {"field along a": -0.437, "field along b": -7.11, "field along c": -7.35, "mean": -4.96}}, "r²SCAN with spin–orbit coupling": {"equal_mean_free_paths": {"field along a": 0.026, "field along b": -5.39, "field along c": -0.257, "mean": -1.87}, "equal_relaxation_times": {"field along a": -0.21, "field along b": -5.89, "field along c": -3.75, "mean": -3.28}}}, "its_mean_for_equal_paths": {"sign": "All 5 methods with a value have it negative, though they share that assumption.", "range_across_methods_1e-10_m3_C": 1.08, "as_percent_of_their_mean_size": 45.0}, "from_that_mean": {"r²SCAN": {"sign": "as of electrons", "Hall_density_1e22_per_cm3": 2.3, "Hall_density_per_atom": 0.615, "Hall_mobility_for_each_nm_of_path_cm2_V_s": 1.15}, "PBEsol": {"sign": "as of electrons", "Hall_density_1e22_per_cm3": 3.28, "Hall_density_per_atom": 0.874, "Hall_mobility_for_each_nm_of_path_cm2_V_s": 0.809}, "LAK": {"sign": "as of electrons", "Hall_density_1e22_per_cm3": 2.11, "Hall_density_per_atom": 0.564, "Hall_mobility_for_each_nm_of_path_cm2_V_s": 1.26}, "HSE06": {"sign": "as of electrons", "Hall_density_1e22_per_cm3": 2.33, "Hall_density_per_atom": 0.622, "Hall_mobility_for_each_nm_of_path_cm2_V_s": 1.14}, "r²SCAN with spin–orbit coupling": {"sign": "as of electrons", "Hall_density_1e22_per_cm3": 3.33, "Hall_density_per_atom": 0.889, "Hall_mobility_for_each_nm_of_path_cm2_V_s": 0.676}}, "by_band_in_r²SCAN_for_equal_paths": {"about": "The bands near the Fermi level, upwards in energy, but for those with next to no part. Two that a screw axis sticks together on a face of the zone count as one.", "bands": [{"percent_of_the_conductivity": 6.5, "part_of_the_mean_Hall_coefficient_1e-10_m3_C": 2.04}, {"percent_of_the_conductivity": 38.1, "part_of_the_mean_Hall_coefficient_1e-10_m3_C": 3.61}, {"percent_of_the_conductivity": 55.4, "part_of_the_mean_Hall_coefficient_1e-10_m3_C": -8.36}]}, "magnetoresistance": {"about": "The rise of the resistivity in a field, in % and to no finer than 0.001, for equal paths. It depends only on the field times the path. A mean is over fields and currents along x, y and z. These values have no lab check.", "transverse_mean": {"r²SCAN": {"100 T nm": 4.8, "1000 T nm": 80.0}, "PBEsol": {"100 T nm": 4.6, "1000 T nm": 77.0}, "LAK": {"100 T nm": 4.9, "1000 T nm": 79.0}, "HSE06": {"100 T nm": 4.8, "1000 T nm": 79.0}, "r²SCAN with spin–orbit coupling": {"100 T nm": 3.7, "1000 T nm": 87.0}}, "longitudinal_mean": {"r²SCAN": {"100 T nm": 2.0, "1000 T nm": 24.0}, "PBEsol": {"100 T nm": 1.9, "1000 T nm": 22.0}, "LAK": {"100 T nm": 2.1, "1000 T nm": 24.0}, "HSE06": {"100 T nm": 2.1, "1000 T nm": 24.0}, "r²SCAN with spin–orbit coupling": {"100 T nm": 1.2, "1000 T nm": 18.0}}, "in_r²SCAN_at_100_T_nm": {"field along x": {"current along x": 1.8, "current along y": 3.8, "current along z": 4.4}, "field along y": {"current along x": 4.9, "current along y": 1.9, "current along z": 6.6}, "field along z": {"current along x": 4.2, "current along y": 5.2, "current along z": 2.4}}}, "Fermi_surface": {"r²SCAN": {"rho_lambda_1e-16_ohm_m2": {"along a": 22.6, "along b": 25.0, "along c": 23.0, "mean": 23.5}, "mean_speed_1e5_m_s": 5.02, "ballistic_conductance_1e15_S_m2": {"(001)": 0.325, "(100)": 0.333, "(010)": 0.299, "(110)": 0.316, "(101)": 0.315, "(011)": 0.317, "(111)": 0.315}}, "PBEsol": {"rho_lambda_1e-16_ohm_m2": {"along a": 22.1, "along b": 25.4, "along c": 23.3, "mean": 23.5}, "mean_speed_1e5_m_s": 4.6, "ballistic_conductance_1e15_S_m2": {"(001)": 0.322, "(100)": 0.337, "(010)": 0.295, "(110)": 0.317, "(101)": 0.316, "(011)": 0.314, "(111)": 0.315}}, "LAK": {"rho_lambda_1e-16_ohm_m2": {"along a": 23.0, "along b": 25.0, "along c": 22.7, "mean": 23.5}, "mean_speed_1e5_m_s": 5.08, "ballistic_conductance_1e15_S_m2": {"(001)": 0.328, "(100)": 0.329, "(010)": 0.3, "(110)": 0.315, "(101)": 0.316, "(011)": 0.318, "(111)": 0.315}}, "HSE06": {"rho_lambda_1e-16_ohm_m2": {"along a": 22.5, "along b": 25.3, "along c": 23.1, "mean": 23.5}, "mean_speed_1e5_m_s": 5.73, "ballistic_conductance_1e15_S_m2": {"(001)": 0.324, "(100)": 0.335, "(010)": 0.297, "(110)": 0.316, "(101)": 0.316, "(011)": 0.316, "(111)": 0.315}}, "r²SCAN with spin–orbit coupling": {"rho_lambda_1e-16_ohm_m2": {"along a": 24.8, "along b": 28.5, "along c": 30.5, "mean": 27.7}, "mean_speed_1e5_m_s": 4.07, "ballistic_conductance_1e15_S_m2": {"(001)": 0.252, "(100)": 0.294, "(010)": 0.257, "(110)": 0.275, "(101)": 0.267, "(011)": 0.268, "(111)": 0.271}}}, "at_0_K": {"Hall_coefficient_1e-10_m3_C": {"r²SCAN": {"equal_mean_free_paths": {"field along a": 0.942, "field along b": -6.03, "field along c": -6.07, "mean": -3.72}, "equal_relaxation_times": {"field along a": -0.402, "field along b": -8.47, "field along c": -9.01, "mean": -5.96}}}, "largest_change_of_a_component_with_finer_meshes_and_sheets_in_r²SCAN": {"equal_mean_free_paths": {"1e-10_m3_C": 0.014, "percent_of_the_largest_component": 0.2}, "equal_relaxation_times": {"1e-10_m3_C": 0.013, "percent_of_the_largest_component": 0.1}}}, "copper_calculated_likewise": {"Hall_coefficient_at_295_K_1e-10_m3_C": {"with_the_phonons'_scattering": {"r²SCAN": -0.399, "PBEsol": -0.389, "RPBE": -0.477}, "equal_mean_free_paths": {"r²SCAN": -0.357, "PBEsol": -0.358, "LAK": -0.35, "HSE06": -0.375}, "equal_relaxation_times": {"r²SCAN": -0.452, "PBEsol": -0.453, "LAK": -0.444, "HSE06": -0.472}}, "transverse_magnetoresistance_at_100_T_nm_percent": {"r²SCAN": 0.027, "PBEsol": 0.027, "LAK": 0.027, "HSE06": 0.028}}, "structure_in_r²SCAN": {"conventional_cell": {"lengths_A": [10.0291, 8.1292, 10.4715], "angles_deg": [90.0, 90.0, 90.0]}, "primitive_vectors_A": [[5.0145, -4.0646, 0.0], [5.0145, 4.0646, 0.0], [0.0, 0.0, 10.4715]], "fractional_sites": [["Y", 0.8813, 0.1187, 0.25], ["Y", 0.1187, 0.8813, 0.75], ["Y", 0.2953, 0.2953, 0.0], ["Y", 0.7047, 0.7047, 0.5], ["Y", 0.7047, 0.7047, 0.0], ["Y", 0.2953, 0.2953, 0.5], ["Tl", 0.4946, 0.5054, 0.25], ["Tl", 0.5054, 0.4946, 0.75], ["Tl", 0.8046, 0.1954, 0.5396], ["Tl", 0.1954, 0.8046, 0.0396], ["Tl", 0.8046, 0.1954, 0.9604], ["Tl", 0.1954, 0.8046, 0.4604], ["Tl", 0.4284, 0.0123, 0.25], ["Tl", 0.5716, 0.9877, 0.75], ["Tl", 0.9877, 0.5716, 0.25], ["Tl", 0.0123, 0.4284, 0.75]]}, "notes_on_the_results": {"doubts": ["In HSE06 the program warned of a possible lower state, with a gap or unpaired spins, though true metals can get that warning too. None was searched for.", "For a field along at least one axis, the Hall coefficient's sign depends on the scattering.", "In r²SCAN its bands' parts of the mean Hall coefficient for equal paths nearly cancel, so unequal scattering could change even its sign."]}, "run_times": ["r²SCAN relaxation of the crystal, with a search for lower electronic states, in our DFT code (16 atoms): 313 s on 32 vCPUs (Intel Xeon).", "r²SCAN Fermi sheets at 295 K, with their orbits in a magnetic field, in our DFT code, in which at least one calculation stopped for want of memory: 916 s on 16 vCPUs (Intel Xeon).", "r²SCAN Fermi sheets at 295 K, with their orbits in a magnetic field, in our DFT code (16 atoms): 84 s on 16 vCPUs (Intel Xeon).", "r²SCAN Fermi sheets at 0 K, with their orbits in a magnetic field, in our DFT code, 2 runs (16 atoms): 111 to 277 s each on 16 vCPUs (AMD EPYC, Intel Xeon).", "PBEsol Fermi sheets at 295 K, with their orbits in a magnetic field, in our DFT code, in which at least one calculation stopped for want of memory: 951 s on 16 vCPUs (Intel Xeon).", "PBEsol Fermi sheets at 295 K, with their orbits in a magnetic field, in our DFT code (16 atoms): 119 s on 16 vCPUs (Intel Xeon).", "LAK Fermi sheets at 295 K, with their orbits in a magnetic field, in our DFT code, in which at least one calculation stopped for want of memory: 898 s on 16 vCPUs (Intel Xeon).", "LAK Fermi sheets at 295 K, with their orbits in a magnetic field, in our DFT code (16 atoms): 141 s on 16 vCPUs (Intel Xeon).", "HSE06 Fermi sheets at 295 K, with their orbits in a magnetic field, in our DFT code, in which at least one calculation stopped for want of memory: 920 s on 16 vCPUs (Intel Xeon).", "HSE06 Fermi sheets at 295 K, with their orbits in a magnetic field, in our DFT code (16 atoms): 121 s on 16 vCPUs (AMD EPYC).", "r²SCAN with spin–orbit coupling Fermi sheets at 295 K, with their orbits in a magnetic field, in our DFT code, in which at least one calculation stopped for want of memory: 737 s on 16 vCPUs (Intel Xeon).", "r²SCAN with spin–orbit coupling Fermi sheets at 295 K, with their orbits in a magnetic field, in our DFT code (16 atoms): 214 s on 16 vCPUs (Intel Xeon).", "r²SCAN Fermi sheets at 295 K, for the sum over their triangles, in our DFT code (16 atoms): 422 s on 16 vCPUs (AMD EPYC).", "PBEsol Fermi sheets at 295 K, for the sum over their triangles, in our DFT code, 2 runs (16 atoms): 153 to 345 s each on 16 vCPUs (AMD EPYC, Intel Xeon).", "LAK Fermi sheets at 295 K, for the sum over their triangles, in our DFT code, 2 runs (16 atoms): 76 to 891 s each on 16 vCPUs (AMD EPYC, Intel Xeon).", "HSE06 Fermi sheets at 295 K, for the sum over their triangles, in our DFT code, 2 runs (16 atoms): 126 to 1,217 s each on 16 vCPUs (AMD EPYC, Intel Xeon).", "r²SCAN with spin–orbit coupling Fermi sheets at 295 K, for the sum over their triangles, in our DFT code, 2 runs (16 atoms): 158 to 1,098 s each on 16 vCPUs (AMD EPYC)."]}